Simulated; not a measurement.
{"film": "amorphous In–Ga–Zn oxide (In:Ga:Zn = 1:1:2)", "defect": "an oxygen vacancy", "series": "Oxygen vacancies in amorphous In–Ga–Zn oxide (In:Ga:Zn = 1:1:2), from site to site", "method": "Plane-wave PAW DFT in our DFT code, at the one k-point (¼, ¼, ¼) and at the film's own fixed lattice. r²SCAN found the structures, with the middle of a smooth cutoff at 330 eV in the searches and then at 540 eV. HSE06, DD-PBE0 and HISS are single points at those structures, at 510 eV. DD-PBE0 has 1/ε∞ = 0.28 of exact exchange, by the film's calculated ε∞, and HISS is a double range-separated hybrid. An even number of electrons was relaxed without spin, and then tested for a lower magnetic state in r²SCAN, but in the hybrids only at saddles with a narrow gap. \"HSE06, relaxed\" is no single point, but has each structure converged again in HSE06. At each charge DFT relaxed starting structures about the site, and for a full shell that stayed there a learned potential proposed more. The lowest form at the site was taken, which needn't be the lowest in the cell. Where hops were searched, it then settled, step by step, into any lower minimum that it reaches with its electrons kept, either over less than 0.2 eV or, if that minimum is no hop away, by a way no higher than its lowest hop. Values are for the settled form unless they say otherwise. A vacancy lies at that O site of the perfect film which is left over when all O are matched to those by the least movement, so it can move while trapped electrons stay on some of the same metals. An ionised one often settles at another site, and its main level then includes that move. Annealing, which wasn't done, would let an ionised one find lower sites and the glass close up further about it, and so raise its levels. A formation energy has the Fermi level at the conduction edge, counts O from ½O₂ and H from ½H₂ at rest, and has Kumagai and Oba's correction for a charge's images. A level (q/q′) is the Fermi level at which those charges tie. Levels are counted from the same method's conduction edge in the perfect cell, with its atoms at rest, so a negative one is in the gap and a positive one in the band. That edge is at Γ, from a 2×2×2 mesh. Electrons that spread over more than a quarter of the atoms are the band's, and give no value. Atoms' shares and charges, lengths and harmonic wavenumbers are r²SCAN's. A free energy adds the ideal gas and three modes for each atom that comes or goes, and no other change in the film's vibrations or edges. To see whether the glass itself had relaxed, each full shell's form was undone, with any missing O put back in the best of up to 25 holes. A form one hop away wasn't, and may include such a gain. It's the end of one of the lowest few hops, and others may end lower. In, Ga and Zn count as bonded to O within 2.65, 2.35 and 2.5 Å, and to H within 2.45, 2.2 and 2.25. A bond to O is broken or made if it passes that by 0.15 Å on both sides. Coordinates are in Å from the O, the vacant site, the H or the middle of two H.", "film's_making": "The film is modelled by 8 cubic, periodic and stoichiometric cells of 162 atoms, with no surface and no hydrogen of their own. A learned potential cooled each from a melt, at 30 K/ps from 1,900 to 700 K, at no pressure. Most compositions were cooled more slowly, but those like this one then tend to crystallise. r²SCAN relaxed the cells to zero pressure, though a cube keeps a shear stress of about 1 GPa, and aged them: it put a vacancy (neutral, and +2) or a proton at each O, or a hydride beside each metal atom, relaxed, undid that and relaxed again, and kept any form that was over 0.04 eV lower with no O–O or metal–metal bond. A wider search can still find lower ones. A sputtered or ALD film isn't made so, and its structure may differ.", "known_errors": "At 34 sites r²SCAN's search was repeated with twice the effort and another seed. Of their 60 forms, 49 kept their energy within 0.05 eV. Seven came out lower, by up to 0.4 eV (about 30% of r²SCAN's gap), and four higher, by up to 0.75. Forms in five compositions were relaxed again in cells eight times as large, in r²SCAN at the lower cutoff and with no new search. Some bare vacancies then gave their electrons to the band, and fell by 0.4 to 1.5 eV (30% of r²SCAN's gap or more), so the small cell can hold forms that a film wouldn't. They were all three neutral ones whose filled level lay within 0.3 eV of the conduction edge, three of 13 from there to 0.7, and seven of nine at +1 within 0.6, but none of 13 deeper forms. With electrons kept at the defect, 39 levels moved by 0.05 eV (root mean square; 4% of that gap), and 81 formation energies by 0.06, but 20 others, in which more than five atoms move over 0.5 Å, by 0.18 (15%). At the same structures, 16 r²SCAN levels differed in VASP by 0.04 eV, and 40 formation energies by 0.07 (root mean squares; 3 and 5% of the gap). From each method's conduction edge, 29 levels lay on average 0.57 eV higher in r²SCAN than in the RPA with G₀W₀'s edge, and 0.40 higher in HSE06 (19 and 14% of G₀W₀'s gap). DD-PBE0's and HISS's differed from the RPA's by 2 and 5% of it (root mean squares), though their gaps are 17% wider. Where the ionised vacancy barely stays at its site, how far it settles depends on the search. ", "lab_check": "We found no measured thermodynamic level or formation energy of this defect in an amorphous film, so those and their trends with composition are unchecked. In crystalline ZnO, each method makes the vacancy deep, with no stable +1 charge, as is observed. Its filled level's depth there was 32% (1.0 eV) less than its absorption peak's energy in HSE06, which misses our bar of 0.8 eV, and 9 to 11% less in DD-PBE0 and HISS. With no bar set, 53 neutral vacancies' filled levels in amorphous InGaZnO₄ were compared with the mean optical depths of states in two sorts of transistor, which were put down to vacancies only by comparison with DFT. On average HSE06's were 17 and 31% too shallow, DD-PBE0's 36 and 13% too deep, and HISS's within 15%. HSE06's gap of amorphous InGaZnO₄ is 21% under measured ones, and DD-PBE0's and HISS's are 8 to 9% over.", "cell": {"atoms": "In18 Ga18 Zn36 O90", "side_Å": 12.81, "film's_density_g/cm³": 5.67}, "site": "cell 1, site 132 (Ga2Zn), an O that was chosen at random, apart from its cell's others", "that_O_in_the_perfect_film": {"its_metals_(and_how_many_O_each_has)": "Ga at 1.79 Å (4 O), Ga at 1.85 Å (5 O), Zn at 1.94 Å (4 O)", "Bader_charge_e": -1.33, "electron's_potential_energy_over_the_mean_at_O_eV": -0.1, "atoms_within_3.5_Å_xyz": "O 0.00 0.00 0.00; Ga 0.20 1.73 -0.44; Ga 1.28 -1.32 -0.20; Zn -1.74 -0.74 0.47; O -0.05 -2.65 -0.21; O -1.60 0.01 2.28; O 1.62 -1.49 1.71; O 1.84 1.85 -1.32; O 1.43 -1.45 -2.20; O 0.15 2.84 0.99; O -2.92 0.42 -0.68; In 0.48 -0.37 2.99; O 3.06 -0.52 -0.35; O -0.93 2.48 -1.72; Zn -2.38 -0.08 -2.37; Zn 2.59 0.18 -2.16"}, "cell's_gap_eV": {"r²SCAN": 1.35, "HSE06": 2.51, "DD-PBE0": 3.5, "HISS": 3.42, "HSE06, relaxed": 2.56}, "calculated_static_permittivity_in_the_correction": 11.5, "charges": [{"charge": "+2", "starting_structures": "27, of which 6 went to another place or bonding", "film's_change": {"furthest_move": "O by 1.39 Å", "move_over_0.5_Å": "9 O, 3 Ga, 5 Zn and 1 In", "bonds_broken": "2 In–O, 2 Ga–O and 6 Zn–O", "bonds_made": "1 In–O, 4 Ga–O and 6 Zn–O"}, "atoms_within_3.5_Å_xyz": "O 1.04 0.71 -0.96; Ga 1.39 -0.97 -0.17; Ga -0.50 1.69 -0.82; Zn -1.61 -0.88 0.64; O -0.21 -2.08 -0.06; O -2.01 0.57 -0.72; O 1.65 -1.22 1.74; O -1.49 0.06 2.30; O -0.29 2.89 0.52; O 1.36 -1.74 -2.15; O 3.23 -0.36 -0.32; Zn -2.29 -0.56 -2.31; In 0.62 -0.19 3.28; Zn 2.02 0.12 -2.67; In -1.36 2.29 2.25", "formation_energy_eV": {"r²SCAN": 3.03, "HSE06": 3.35, "DD-PBE0": 4.29, "HISS": 4.65}, "of_which_the_images'_correction_in_r²SCAN_eV": 0.51, "a_lower_form_one_hop_away": {"hop": "the vacancy moves", "barrier_in_r²SCAN_eV": 2.04, "formation_energy_eV": {"r²SCAN": 2.83, "HSE06": 3.1, "DD-PBE0": 3.98, "HISS": 4.17, "HSE06, relaxed": 3.17}}}, {"charge": "+1", "starting_structures": "3, of which 2 gave electrons to the conduction band", "trapped_electrons": {"of_the_highest_filled_level": "Ga with 3 O has 23% (and gains 0.52 e), Ga with 4 O has 12% (and gains 0.27 e)", "closest_of_those_metals": "Ga–Ga at 2.88 Å, against 3.25 in the perfect film"}, "film's_change": {"furthest_move": "Zn by 0.57 Å", "move_over_0.5_Å": "1 Zn", "bonds_made": "2 Zn–O"}, "trapped_electrons'_Kohn–Sham_level_eV": {"r²SCAN": -1.38, "HSE06": -2.14, "DD-PBE0": -3.07, "HISS": -2.87}, "formation_energy_eV": {"r²SCAN": 4.3, "HSE06": 4.52, "DD-PBE0": 5.06, "HISS": 5.55}, "of_which_the_images'_correction_in_r²SCAN_eV": 0.15}, {"charge": "0", "starting_structures": "31, of which 6 gave electrons to the conduction band", "trapped_electrons": {"of_the_highest_filled_level": "Ga with 3 O has 16% (and gains 0.63 e), Ga with 3 O has 15% (and gains 0.62 e)", "closest_of_those_metals": "Ga–Ga at 2.47 Å, against 3.25 in the perfect film"}, "film's_change": {"furthest_move": "O by 0.68 Å", "move_over_0.5_Å": "1 O and 1 Zn", "bonds_broken": "1 Ga–O", "bonds_made": "2 Zn–O"}, "atoms_within_3.5_Å_xyz": "Ga 0.88 -1.05 -0.21; Ga 0.22 1.31 -0.44; Zn -1.81 -0.95 0.47; O -0.46 -2.38 -0.16; O 1.58 -1.38 1.55; O -1.49 -0.03 2.16; O 0.11 2.63 0.86; O -1.02 2.02 -1.73; O 1.47 -1.41 -2.02; O 1.84 1.83 -1.28; O -2.90 0.29 -0.60; In 0.59 -0.31 3.04; Zn -2.10 0.31 -2.36; Zn 2.68 0.18 -2.11", "trapped_electrons'_Kohn–Sham_level_eV": {"r²SCAN": -1.25, "HSE06": -2.02, "DD-PBE0": -2.93, "HISS": -2.68, "HSE06, relaxed": -2.03}, "formation_energy_eV": {"r²SCAN": 3.34, "HSE06": 3.24, "DD-PBE0": 3.34, "HISS": 3.87, "HSE06, relaxed": 3.23}}], "level_(+2/0)_from_the_conduction_edge_eV": {"r²SCAN": 0.16, "HSE06": -0.06, "DD-PBE0": -0.47, "HISS": -0.39}, "that_level_with_the_lower_forms_one_hop_away_eV": {"r²SCAN": 0.25, "HSE06": 0.07, "DD-PBE0": -0.32, "HISS": -0.15, "HSE06, relaxed": 0.03}, "stable_charge_at_the_conduction_edge,_before_any_hop": {"r²SCAN": "+2", "HSE06": "0", "DD-PBE0": "0", "HISS": "0"}, "those_methods_agree_on_it": false, "levels_with_every_charge_at_the_chosen_site_eV": {"(+2/+1)": {"r²SCAN": 1.27, "HSE06": 1.17, "DD-PBE0": 0.76, "HISS": 0.9}, "(+1/0)": {"r²SCAN": -0.96, "HSE06": -1.28, "DD-PBE0": -1.71, "HISS": -1.68}}, "correlation_energy_U_there,_the_second_electron's_level_less_the_first's_eV": {"r²SCAN": -2.24, "HSE06": -2.45, "DD-PBE0": -2.48, "HISS": -2.59}, "repeats": [{"method": "Exact exchange with RPA correlation in our DFT code, on r²SCAN's orbitals, with a screening cutoff of 200 eV and at the same k-point and structures. The program warns of so coarse a mesh, but in one InGaZnO₄ cell a 2×2×2 one moved a level and two barriers by under 0.01 eV (about 1% of a barrier). The gap and the edge are G₀W₀'s, on r²SCAN, with a 2×2×2 mesh and a screening cutoff of 100 eV, and the images' correction is r²SCAN's.", "cell's_gap_eV": 2.98, "level_(+2/0)_from_the_conduction_edge_eV": -0.44}], "notes": ["At charge +2, relaxing in HSE06 led to another structure, with a move of 0.8 Å, so that has no value.", "At charge +2, the film doesn't go back once the defect is undone, but in r²SCAN stays 0.17 eV over where it began.", "At charge +1, the program warns of unconfirmed_state in HSE06, DD-PBE0 and relaxed HSE06.", "At charge +1, relaxing in HSE06 led to another structure, with a move of 0.5 Å, so that has no value.", "In HSE06, the other charge is the stable one after that hop."], "note_on_the_runs": "A run of rough relaxations has up to four, with the time of all and the steps of the longest.", "run_times": ["rough r²SCAN relaxations of a search, in our DFT code, 27 runs (161 to 162 atoms): 59 to 515 s each on 8 vCPUs (AMD EPYC).", "relaxations with a learned potential, and not DFT, 2 runs (161 atoms): 4 to 7 s each on one shared H100.", "r²SCAN relaxation and single point, in our DFT code, 5 runs (161 to 162 atoms): 187 to 658 s each on 8 vCPUs (AMD EPYC).", "single points in HSE06, DD-PBE0, HISS, with the search for lower states, in our DFT code, 4 runs (161 to 162 atoms): 40 to 163 s each on one H200.", "HSE06 relaxation and single point, in our DFT code, 4 runs (161 to 162 atoms): 21 to 71 s each on one H200.", "the molecule O₂ in each method, in our DFT code (2 atoms): 54 s on one H200.", "r²SCAN force constants by finite differences, in our DFT code (162 atoms): 236 s on 8 vCPUs (AMD EPYC).", "single point with r²SCAN, then GW, in our DFT code (162 atoms): 43 s on one H200.", "single point with r²SCAN, then the RPA, in our DFT code, 2 runs (161 atoms): 82 to 84 s each on one H200.", "rough r²SCAN relaxations of a search, in our DFT code (162 atoms): 8 s on one H200.", "r²SCAN relaxation and single point, in our DFT code (162 atoms): 14 s on one H200.", "single points in r²SCAN, HSE06, DD-PBE0, HISS, with the search for lower states, in our DFT code (162 atoms): 114 s on one H200.", "single points in HSE06, with the search for lower states, in our DFT code (162 atoms): 39 s on one H200."]}